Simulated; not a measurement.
{"material": "amorphous Ge₄₂Si₁₄Te₂₇Se₁₇", "nominal_atomic_percent": {"Ge": 42.0, "Se": 17.0, "Si": 14.0, "Te": 27.0}, "how_its_cells_were_made": "A learned potential (a NEP) cooled 6 melts of about 100 atoms (starting temperature 1200 K) at 0.7 K/ps, under 0.3 GPa, and another, PET-MAD, annealed them. VASP, in r²SCAN+rVV10 without spin, then relaxed each glass's atoms and volume at 0 K. The melts were cooled under a load, which was chosen to bring six trial glasses near their measured densities. So fast a quench leaves more disorder than a real glass has, and the composition may really crystallise or unmix.", "cell": "Number 4 of 6. One cell's values scatter about the glass's.", "atoms_in_the_cell": {"Ge": 42, "Se": 17, "Si": 14, "Te": 27}, "structure": {"method": "A learned potential's quench, last relaxed in r²SCAN+rVV10 by our DFT code.", "cubic_cell_side_angstrom": 14.3, "positions_angstrom": {"Ge": [[3.31, 5.3, 1.6], [3.93, 8.21, 9.38], [2.91, 4.61, 3.91], [0.63, 5.32, 4.47], [10.02, 3.51, 11.84], [12.44, 11.2, 3.5], [0.39, 8.18, 13.21], [10.81, 1.17, 12.22], [6.3, 11.12, 14.28], [6.97, 5.43, 4.16], [8.21, 11.06, 10.65], [5.19, 14.13, 9.9], [7.63, 12.48, 12.7], [13.0, 7.71, 9.34], [1.79, 0.2, 0.93], [3.27, 9.15, 7.12], [10.92, 2.42, 8.32], [4.15, 4.97, 7.29], [10.81, 12.25, 8.47], [12.89, 3.63, 7.36], [12.44, 1.63, 14.07], [0.53, 3.62, 8.84], [4.63, 7.41, 1.4], [0.57, 10.49, 4.55], [0.88, 9.1, 6.51], [1.97, 1.64, 8.58], [0.5, 6.7, 6.46], [9.26, 3.61, 1.28], [2.5, 12.28, 4.79], [7.2, 11.11, 7.4], [6.57, 6.16, 0.21], [5.68, 4.5, 10.86], [4.65, 5.82, 5.09], [11.49, 5.43, 12.35], [11.77, 0.46, 1.88], [13.51, 3.34, 4.98], [2.92, 2.17, 4.12], [0.16, 6.8, 11.15], [4.14, 11.11, 3.23], [9.71, 13.6, 13.61], [4.12, 2.54, 7.68], [1.88, 5.56, 8.12]], "Se": [[7.73, 10.41, 1.81], [11.44, 12.79, 5.17], [13.71, 10.16, 11.97], [8.47, 5.32, 6.07], [10.68, 11.67, 11.04], [3.32, 4.89, 11.49], [5.79, 2.26, 9.31], [10.82, 8.03, 10.26], [9.68, 10.13, 7.36], [3.56, 8.38, 13.74], [2.64, 12.55, 14.15], [10.56, 9.56, 3.88], [7.18, 7.68, 12.64], [7.74, 12.18, 5.03], [12.27, 7.18, 2.25], [0.17, 10.11, 1.17], [6.58, 8.8, 5.12]], "Si": [[2.38, 6.55, 10.21], [5.53, 9.23, 12.96], [4.33, 8.18, 5.14], [9.9, 11.13, 5.3], [3.49, 8.84, 3.04], [11.54, 9.64, 11.74], [1.13, 8.86, 2.88], [6.46, 10.65, 3.71], [0.68, 1.42, 4.7], [9.21, 3.35, 5.11], [12.85, 8.47, 0.43], [3.61, 1.43, 1.93], [4.49, 12.17, 1.14], [0.17, 6.72, 2.6]], "Te": [[4.66, 1.0, 5.67], [12.27, 6.25, 7.13], [8.21, 13.23, 8.97], [11.27, 3.77, 3.66], [0.62, 1.51, 13.33], [13.58, 10.03, 8.29], [2.53, 0.14, 10.54], [4.5, 3.29, 0.47], [12.06, 0.69, 9.93], [5.6, 14.23, 2.13], [9.25, 4.04, 9.41], [4.81, 10.29, 10.74], [0.58, 0.14, 6.88], [9.07, 0.77, 1.41], [11.73, 12.39, 0.72], [0.94, 5.38, 0.58], [10.51, 9.06, 13.98], [7.85, 3.84, 13.24], [5.97, 0.14, 12.44], [3.91, 11.64, 7.08], [13.84, 4.23, 11.24], [8.3, 6.63, 2.23], [0.1, 13.92, 2.97], [9.39, 1.3, 6.51], [7.26, 2.91, 3.51], [5.85, 6.39, 8.81], [11.99, 4.15, 0.33]]}}, "density": {"method": "The volume that VASP's r²SCAN+rVV10 gave after the learned potential's quench.", "known_error": "It was about 4% under the measured density in 32 chalcogenide glasses and films.", "g_per_cm3": 4.67}, "thermal_conductivity": {"method": "Calculated by the harmonic theory of Allen and Feldman, in r²SCAN+rVV10 without spin, by our plane-wave PAW DFT code. That relaxed the cell's atoms again at its volume, to 0.003 eV/Å, and found its force constants by perturbation theory, at 300 eV and Γ. They were interpolated to 4×4×4 wavevectors. The long-ranged forces of the Born charges are left out in this cell, where the filled and empty levels at that k-point, which may be a defect's, lie within 0.5 eV, and the levels there are smeared by 0.05 eV. A mode's diffusivity sums its couplings to the others by the heat flux, and we gave that sum's delta function a Gaussian's standard deviation of 0.44 meV, which is four spacings of the lower half of the modes. The modes have Bose–Einstein statistics, and the structure is frozen at every temperature. Anharmonicity, the long free paths of sound waves, any electrons' heat and a film's interfaces are left out.", "known_error": "It usually reads low, and it failed its check on changes. For about 35 chalcogenide glasses and films at room temperature, it gave a median of about 0.75 of the measured value, and 0.6 to 1.15 for eight in ten. Most bulk selenides read about 0.7, as did Ge₂Sb₂Te₅, the best-measured film, while one laboratory's films and two Te-rich glasses mostly read high. It followed the changes among bulk Ge–Ga–Se glasses, but among like tellurides it did worse than assuming none. Other temperatures are unchecked, and many such glasses soften or crystallise below 600 K.", "at_300_k_w_per_m_k": 0.164, "along_x_y_and_z_at_300_k_w_per_m_k": [0.161, 0.142, 0.19], "by_temperature_w_per_m_k": {"100 K": 0.148, "150 K": 0.158, "200 K": 0.161, "250 K": 0.163, "300 K": 0.164, "400 K": 0.166, "500 K": 0.166, "600 K": 0.166}}, "run_times": ["r²SCAN+rVV10 relaxation, perturbation theory and Allen–Feldman sums in our DFT code (100 atoms): 922 s on 16 vCPUs (AMD EPYC)."]}